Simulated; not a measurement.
{"formula": "La6AuIn3", "space_group": "Pnnm", "property": "Mössbauer parameters", "of": {"nucleus": "197Au"}, "method": {"name": "r²SCAN", "program": "dft", "known_error": "Those of linear gold(I) were 11 to 38% too small, and those of square-planar gold(III) up to 1.9 mm/s off, most of all where the measured one is near zero."}, "notes": ["Spin–orbit coupling is left out, which can move the gradients at and beside Au and In. In our tests it moved some heavy elements' by next to nothing, and Bi's in Bi₂Se₃ by over half.", "The line was fitted to shifts from −1.47 to +2.45 mm/s, so one outside that range may be further off."], "structure": {"cell": {"a": 9.734, "b": 11.862, "c": 5.635}, "sites": [["La", "4g", -0.0001, 0.2395, 0], ["La", "4g", 0.3298, 0.9481, 0], ["La", "4g", 0.3372, 0.559, 0], ["Au", "2a", 0, 0, 0], ["In", "2c", 0, 0.5, 0], ["In", "4g", 0.3334, 0.2514, 0]], "relaxed_in": "r²SCAN", "starting_structure": "a calculated one from the Alexandria database"}, "values": {"sites": {"Au": {"isomer_shift_mm_per_s": null, "quadrupole_splitting_mm_per_s": 5.21, "Vzz_1e21_V_per_m2": 49.1, "asymmetry": 0.02, "Vzz_axis": "along b (towards a neighbouring La)"}}}, "ground_state": {"method": "r²SCAN", "program": "dft", "energy_above_hull_meV_per_atom": 84, "magnetic_order": "none"}, "notes_on_the_results": {"notes": ["The parameters are for atoms at rest. Velocities are for the γ ray of 77.3 keV. The splitting has the sign of eQVzz, for the ground level's tabulated quadrupole moment Q of +547 mb (Stone, IAEA, INDC(NDS)-0833, 2021).", "At Au the isomer shift comes out as +7.58 mm/s.", "By Löwdin's projections in the DFT code, Au's d orbitals hold 9.48 electrons, and dxy + dx²−y² − (dxz + dyz)/2 − dz² is +0.05, with z along the axis of Vzz. These counts move charge from anions to cations, so they compare only between sites with like neighbours, and to about 0.03 electron. A positive imbalance makes Vzz more positive, but uneven p orbitals, which aren't counted, often outweigh it.", "The isomer shift is against a source in Pt, from the density at the nucleus by a straight line that is fitted to the measured shifts of 12 sites. It misses those by nearly a fifth of their range, so the shift isn't given as a value."]}, "run_times": {"this_property": ["r²SCAN single point with electric field gradients (20 atoms, 320 k-points): 3.2 min on 4 vCPUs (Intel Xeon).", "r²SCAN single point with electric field gradients on a coarser k-mesh as a check (20 atoms, 144 k-points): 63 s on 4 vCPUs (Intel Xeon).", "r²SCAN single point (20 atoms, 144 k-points): 43 s on 16 vCPUs (Intel Xeon).", "Together these used 28 vCPU-minutes."]}}